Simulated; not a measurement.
{"formula": "Ti3TaO8", "space_group": "P2", "property": "quasiparticle band gap", "method": {"name": "G₀W₀ from r²SCAN, without phonons or spin–orbit coupling", "program": "VASP 6.6.1", "known_error": "In our tests on 16 magnetic insulators of 3d metals, G₀W₀ from r²SCAN missed the measured gap, mostly an optical one, by 0.35 eV on average and by 1.1 at worst, and was usually too narrow, but in one more, which r²SCAN leaves nearly without a gap, it was 2.3 eV too narrow."}, "notes": ["The remaining notes are on the crystal's structure and ground state.", "r²SCAN+U can choose the wrong magnetic order, or give one to a crystal that really has none.", "A U can give moments to a compound with one d electron that really has none, as it does the metal SrVO₃, and VO₂, whose ions really pair."], "caution": "The crystal's structure or ground state is in some doubt; see the notes after the results.", "structure": {"cell": {"a": 4.623, "b": 5.563, "c": 5.018, "beta": 89.86}, "sites": [["Ti", "1a", 0, 0, 0], ["Ti", "1b", 0, 0.6707, 0.5], ["Ti", "1c", 0.5, 0.5157, 0], ["Ta", "1d", 0.5, 0.1718, 0.5], ["O", "2e", 0.228, 0.9576, 0.653], ["O", "2e", 0.2316, 0.7202, 0.1723], ["O", "2e", 0.2813, 0.2303, 0.172], ["O", "2e", 0.2695, 0.4651, 0.6709]], "relaxed_in": "r²SCAN+U (U = 1.4 eV on Ti)", "starting_structure": "a guess, made by putting other elements into another crystal's structure, and relaxing or resizing it with learned potentials"}, "values": {"band_gap_eV": null}, "ground_state": {"method": "r²SCAN+U", "program": "our DFT code", "energy_above_hull_meV_per_atom": 13, "band_gap_eV": 0.46, "band_gap_with_spin_orbit_eV": 0.46, "magnetic_order": "ferromagnetic", "kind_of_order_is_decided_in_this_method": false}, "notes_on_the_results": {"notes": ["G₀W₀ gives no result, since VASP's run in r²SCAN ended with no gap, and so would screen the crystal as a metal.", "The remaining notes are on the crystal's structure and ground state.", "The magnetic order is undecided, since the lowest states are too close to rank with confidence.", "The gap depends on the order: in r²SCAN+U and on the same k-points, another state, with opposed spins and no net moment, has a gap that is 0.08 eV wider."]}, "run_times": {"this_property": ["VASP, ground state for G₀W₀, unfinished (12 atoms, 4 k-points): 2.2 min on 16 vCPUs (AMD EPYC)."]}}